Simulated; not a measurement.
{"formula": "Ca2NiCoN2", "space_group": "Pmmm", "property": "magnetic ground state among collinear orders", "method": {"name": "r²SCAN", "program": "dft", "known_error": "On insulators without a U in our tests, it told rightly whether a magnet has a net moment or is an antiferromagnet in 124 of 135, missed measured ordered moments by 0.4 μB on average, and gave an order to 9 of 22 that really have none. Its competing phases and elements may have used one too. Put on one zero, their energies agreed within 0.13 meV per atom in nine of ten, but about one magnetic run in fifty ended in another state."}, "notes": ["The moments are spins alone, and a site's is that within a sphere whose radius is about 0.4 of its atom's shortest bond.", "A label such as N1 counts that element's sites, in the structure's order."], "caution": "Some of these results are doubtful; see the notes after them.", "values": {"magnetic_order": "antiferromagnetic", "kind_of_order_is_decided_in_this_method": true, "net_moment_μB_per_formula_unit": 0.0, "site_moments_μB": {"Ni": [0.51, -0.51], "Co": [1.38, -1.38], "N1": [0.22, -0.22, 0.0]}, "list_of_orders": [{"order": "the ground state's order (spins opposed in all of the other Ni–Ni pairs at 3.50 Å, all of the bridged Co–Co pairs at 3.50 Å, half of the bridged Ni–Ni pairs at 3.51 Å and none of the Co–Co pairs at 7.11 Å)", "energy_meV_per_magnetic_atom": -174}, {"order": "spins opposed in all of the other Ni–Ni pairs at 3.50 Å, all of the bridged Co–Co pairs at 3.50 Å and half of the Co–Co pairs at 7.11 Å (0.6 μB on only half of the Ni)", "energy_meV_per_magnetic_atom": -172}, {"order": "spins opposed in all of the bridged Co–Co pairs at 3.50 Å and all of the Co–Co pairs at 7.11 Å (0.1 μB on Ni)", "energy_meV_per_magnetic_atom": -159}, {"order": "parallel spins (0.1 μB on Ni and 0.6 μB on Co)", "energy_meV_per_magnetic_atom": 0}]}, "structure": {"cell": {"a": 3.55, "b": 3.547, "c": 7.036}, "sites": [["Ca", "2q", 0, 0, 0.2486], ["Ni", "1f", 0.5, 0.5, 0], ["Co", "1h", 0.5, 0.5, 0.5], ["N", "1b", 0.5, 0, 0], ["N", "1g", 0, 0.5, 0.5]], "relaxed_in": "r²SCAN", "starting_structure": "a calculated one from the Open Quantum Materials Database"}, "ground_state": {"method": "r²SCAN", "program": "dft", "energy_above_hull_meV_per_atom": 0}, "notes_on_the_results": {"notes": ["By their coarse meshes of k-points, the list's energies can be several meV off.", "Spins are opposed in all of the Co–Ni pairs at 3.52 Å and in 3/4 of the Co–Co pairs at 3.55 Å. The pairs that N bridges at over 140° are Ni–N–Ni at 3.55 Å (180°), half opposed; and Co–N–Co at 3.55 Å (180°), all opposed.", "This is the lowest state found from 16 collinear starts. The list's distances and energies, per Ni or Co atom, are from rougher runs with fewer k-points, on the structure relaxed from parallel spins. With the two compared states relaxed and with the full k-points, this state lies 142 meV per Ni or Co atom below parallel spins. The list leaves out further states, from −158 up.", "In its magnetic order, a distortion shifts atoms by up to 0.01 Å, which is averaged out in the structure that is given.", "Calculated moments can open a gap as narrow as this crystal's in one that is really a metal, as r²SCAN's do in TaSe₂, though a real gap may also be wider."]}}